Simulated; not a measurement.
{"formula": "TlMnNpSe3", "space_group": "P2_1/m", "property": "altermagnetism and spin splitting", "method": {"name": "r²SCAN+rVV10", "program": "dft", "known_error": "Its classing of a given order agreed with a second analysis for all 137 antiferromagnets in our tests, so it is as sure as the calculated order and structure."}, "notes": ["In the calculated order, spins are opposed in all of the Mn–Mn pairs at 2.96 Å and in all of the Mn–Np pairs at 3.57 Å. The real crystal's pattern can be another.", "The values leave out spin–orbit coupling.", "The remaining notes are on the crystal's structure and ground state.", "A partly filled 5f shell has several states in r²SCAN, and a calculation can end in one that is up to 0.1 eV per atom above the lowest, with another gap and another ranking of the magnetic orders.", "The moments on neptunium are the spins alone, without the orbital moment, which opposes the spin and is usually as large or larger. The real moments on neptunium, and their order, may be quite different, or they may vanish.", "r²SCAN puts the filled 5f levels of neptunium too high and the empty ones too low, so the real gap may be much wider than r²SCAN's.", "With spin–orbit coupling a gap in r²SCAN+rVV10 is usually too narrow, so it needn't be nearer the real one than the gap without.", "r²SCAN+rVV10 can choose the wrong magnetic order, or give one to a crystal that really has none."], "caution": "The crystal's structure or ground state is in some doubt; see the notes after the results.", "values": {"is_altermagnet": false, "largest_spin_moment_within_a_sphere_μB": 4.08}, "structure": {"cell": {"a": 9.022, "b": 4.22, "c": 9.531, "beta": 104.17}, "sites": [["Tl", "2e", 0.1948, 0.25, 0.2197], ["Mn", "2e", 0.0778, 0.25, 0.6008], ["Np", "2e", 0.6689, 0.25, 0.1477], ["Se", "2e", 0.1101, 0.25, 0.868], ["Se", "2e", 0.5502, 0.25, 0.8358], ["Se", "2e", 0.7998, 0.25, 0.4715]], "relaxed_in": "r²SCAN+rVV10", "starting_structure": "a calculated one from the Alexandria database"}, "ground_state": {"method": "r²SCAN+rVV10", "program": "dft", "energy_above_hull_meV_per_atom": 33, "magnetic_order": "antiferromagnetic"}, "notes_on_the_results": {"notes": ["It isn't an altermagnet, since a translation takes one spin's atoms to the other's, which makes the two spins' bands the same at every k-point. None of the orders that were searched is one.", "The remaining notes are on the crystal's structure and ground state.", "The ground state's band edges weren't searched for again with spin–orbit coupling, so its gap with that may be too wide."]}}